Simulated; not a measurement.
{"formula": "In2Se3", "space_group": "P6_1", "property": "Bader charges", "method": {"name": "r²SCAN+rVV10, with Bader's analysis of the density", "program": "our DFT code", "known_error": "In our tests on over 100 crystals, our DFT code's and VASP's mean charges of an element differed by 0.01 e in the median, and by about 0.3 e at most, in perchlorates, where our DFT code's match a calculation with all the electrons."}, "notes": ["Sites are numbered by element in the order of the structure's list, and are given only where an element's atoms differ by 0.05 e or more.", "A Bader charge is not an oxidation state: in a salt it's usually smaller, and in an alloy it also counts how the atoms share the space.", "Our own script averages the atoms' charges, and gives any maximum of the density on a bond between two like atoms of a non-metal or metalloid to those atoms.", "The remaining notes are on the crystal's structure and ground state.", "The gap in r²SCAN+rVV10 is typically 20 to 30% too narrow, by our tests."], "structure": {"cell": {"a": 7.189, "c": 19.353}, "sites": [["In", "6a", 0.0091, 0.3099, 0], ["In", "6a", 0.0175, 0.6713, 0.139], ["Se", "6a", 0.0317, 0.6651, 0.3516], ["Se", "6a", 0.0415, 0.6937, 0.003], ["Se", "6a", 0.0755, 0.3454, 0.1461]], "relaxed_in": "r²SCAN+rVV10", "starting_structure": "a measured one from the Crystallography Open Database"}, "values": {"mean_charges_e": {"In": 1.15, "Se": -0.77}, "charges_of_unlike_sites_e": {"In1": 1.18, "In2": 1.13}, "mean_basin_volumes_Å3": {"In": 20.2, "Se": 34.7}}, "ground_state": {"method": "r²SCAN+rVV10", "program": "our DFT code", "energy_above_hull_meV_per_atom": 0, "magnetic_order": "none"}, "run_times": {"this_property": ["Our DFT code, r²SCAN+rVV10 single point with Bader charges (30 atoms, 54 k-points): 20 s on 16 vCPUs (AMD EPYC)."]}}